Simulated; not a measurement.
{"formula": "Co3ZnC", "space_group": "Pm-3m", "property": "surface energy and work function", "of": {"face": "(1 1 1)", "termination": "half a plane of C, with Co3Zn at 1.07 Å beneath it as cut"}, "method": {"name": "r²SCAN on a slab", "program": "dft", "known_error": "In our r²SCAN tests on four faces of Fe and Ni, work functions were 0.25 to 1.0 eV too low, and Fe's mean surface energy matched measurement; other magnets' are untested."}, "notes": ["The slab was started in the crystal's magnetic order, and no other was tried at the face.", "The surface stress is rough: in our test on one face of a metal, it went from 0.8 to 1.9 N/m with the mesh and the thickness.", "The moments are sizes, for each element's outermost atoms, however deep those lie. Each is within a sphere whose radius is about 0.4 of its atom's shortest bond, so a change in that bond at the face changes the value by that alone.", "The cut leaves half of one plane on each side, and a face that ends in a whole plane can have very different values.", "The cut breaks 24.9 Co–Co (2.61 Å), 24.9 Co–Zn (2.63 Å) and 12.4 Co–C (1.85 Å) bonds per nm², for the two new faces together.", "The slab is bare and stoichiometric. A learned potential (PET-OMat) chose its cut and starting positions, from which r²SCAN relaxed it. A reconstruction may have been missed, and no other thickness was tried.", "The remaining notes are on the crystal's structure and ground state.", "r²SCAN puts the magnetic metals Cr, Fe and Co too low in energy beside many of their compounds, so one that has been made can seem unstable, most of all where that element is among its competing phases.", "r²SCAN can give a metal moments that are too large, or that the real one lacks, and can choose the wrong order."], "caution": "The crystal's structure or ground state is in some doubt; see the notes after the results.", "values": {"surface_energy_J_per_m2": 2.15, "work_function_eV": 5.14, "tensile_surface_stress_averaged_over_directions_N_per_m": 1.9, "outer_atoms_move_out_from_slab_middle_A": {"C": -0.1}, "moment_within_spheres_of_topmost_atoms_μB": {"Co": {"least": 0.94, "greatest": 1.71}}, "their_moment_within_spheres_in_the_crystal_μB": {"Co": 1.01}}, "structure": {"cell": {"a": 3.722}, "sites": [["Co", "3c", 0, 0.5, 0.5], ["Zn", "1a", 0, 0, 0], ["C", "1b", 0.5, 0.5, 0.5]], "relaxed_in": "r²SCAN", "starting_structure": "a calculated one from the Materials Project", "slab": {"atoms": 80, "thickness_A": 17.1, "surface_cell": {"a": 5.28, "b": 9.14, "gamma": 90.0}}}, "ground_state": {"method": "r²SCAN", "program": "dft", "energy_above_hull_meV_per_atom": 131, "magnetic_order": "antiferromagnetic"}, "notes_on_the_results": {"notes": ["Another cut of this face gives 2.19 J/m², as the mean of its two sides.", "The remaining notes are on the crystal's structure and ground state.", "In its magnetic order, a distortion strains the crystal by up to 0.5%, which is averaged out in the structure that is given."]}, "run_times": {"this_property": ["The learned potential PET-OMat, first guess at the structure, which DFT may not use (20 atoms): 8 s on 4 vCPUs (Intel Xeon).", "The learned potential PET-OMat, screening and relaxations of candidate slabs, 3 runs (at most 96 atoms): from 48 s (1 face) to 60 s (3 faces) on 16 vCPUs (AMD EPYC), summing to 2.7 min.", "r²SCAN relaxation in a fixed cell, 5 runs (spin-polarised, cell with vacuum): from 71 s (40 atoms, 49 k-points, 6 steps) to 7.8 min (80 atoms, 16 k-points, 6 steps) on 16 vCPUs (AMD EPYC), summing to 23 min.", "r²SCAN single point, 9 runs (spin-polarised): from 60 s (20 atoms, 968 k-points) to 7.9 min (80 atoms, 36 k-points, cell with vacuum) on 16 vCPUs (AMD EPYC), summing to 41 min.", "Together these used 18 vCPU-hours.", "These runs were for 5 cuts of its faces together."]}}